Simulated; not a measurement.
{"formula": "Hf3Zr2Ge4", "space_group": "P2_1/c", "property": "relaxed structure and formation energy", "method": {"name": "r²SCAN", "program": "dft", "known_error": "On alloys and other crystals with few anions or none in our tests, it missed measured formation enthalpies by 0.05 eV per atom and volumes by 1.5% on average. Its competing phases and elements may have used any of our builds. Put on one zero, their energies agreed within 0.13 meV per atom in nine of ten, but about one magnetic run in fifty ended in another state."}, "notes": ["A learned potential took the relaxation's first steps, and DFT finished it. No distortion of lower symmetry was looked for, except any that an order of spins or orbitals brings, so the crystal may be unstable against one.", "The values with spin–orbit coupling rest on a further run, with no atom moved. All the others leave it out.", "The hull is built from a list of measured and predicted phases of these elements, in the same method. Most of those were relaxed by a learned potential and then loosely by DFT, which in a few left the potential's cell as it was.", "In our tests the cohesive energies of 22 transition metals missed by 0.4 eV per atom on average, and a compound carries its elements' errors in proportion.", "The states at the Fermi level are averaged over about 0.1 eV.", "A label such as Hf1 counts that element's sites, in the structure's order.", "The formation energy is relative to hcp Hf, ω-Zr (lower in r²SCAN than its usual form) and diamond Ge.", "Our list of phases has no other structure of this formula, so none was compared."], "values": {"formation_energy_eV_per_atom": -0.853, "energy_above_hull_meV_per_atom": 0, "cohesive_energy_eV_per_atom": 5.96, "band_gap_eV": 0.0, "states_at_fermi_level_per_eV_per_atom": 0.55, "unenhanced_sommerfeld_coefficient_mJ_per_K2_per_mol_of_atoms": 1.29, "density_g_per_cm3": 9.88, "volume_Å3_per_atom": 18.83, "magnetic_order": "none", "formation_energy_with_spin_orbit_eV_per_atom": -0.855, "band_gap_with_spin_orbit_eV": 0.0, "states_at_fermi_level_with_spin_orbit_per_eV_per_atom": 0.55, "dimensions_of_bonding": 3, "is_polar": false, "nearest_neighbours_Å": {"Ge–Ge": 2.64, "Hf–Ge": 2.64, "Zr–Ge": 2.79}, "neighbours": {"Hf1": "6 Ge (2 at 2.75, 2 at 2.79 and 2 at 2.85 Å), 4 Hf (2 at 3.11 and 2 at 3.14 Å) and 4 Zr at 3.37 Å", "Hf2": "6 Ge at 2.64 to 2.83 Å, 4 Hf (1 at 3.11, 1 at 3.14 and 2 at 3.65 Å) and 6 Zr at 3.31 to 3.83 Å", "Zr": "7 Ge at 2.79 to 3.12 Å, 8 Hf at 3.31 to 3.83 Å and 3 Zr (1 at 3.55 and 2 at 3.66 Å)", "Ge1": "1 Ge at 2.64 Å, 5 Hf at 2.68 to 2.79 Å and 3 Zr (1 at 2.82, 1 at 2.90 and 1 at 3.12 Å)", "Ge2": "4 Hf at 2.64 to 2.85 Å, 4 Zr at 2.79 to 3.10 Å and 1 Ge at 2.81 Å"}, "lowest_mixture_of_other_formulas": [{"formula": "Hf5Ge4", "space_group": "Pnma", "share_of_atoms": 0.5, "formation_energy_eV_per_atom": -0.763, "structure_is_from": "the Materials Project"}, {"formula": "HfZr4Ge4", "space_group": "P4_12_12", "share_of_atoms": 0.5, "formation_energy_eV_per_atom": -0.897, "structure_is_by_analogy": true}], "energy_above_that_mixture_meV_per_atom": -23}, "structure": {"cell": {"a": 7.19, "b": 7.182, "c": 6.98, "beta": 109.93}, "sites": [["Hf", "2a", 0, 0, 0], ["Hf", "4e", 0.2523, 0.1759, 0.7562], ["Zr", "4e", 0.3117, 0.6724, 0.9414], ["Ge", "4e", 0.0156, 0.6326, 0.1359], ["Ge", "4e", 0.42, 0.0313, 0.1553]], "relaxed_in": "r²SCAN", "before_relaxation": {"source": "a guess, made by putting other elements into another crystal's structure, and relaxing or resizing it with learned potentials", "space_group": "P2_1/c", "cell": {"a": 7.198, "b": 7.195, "c": 6.993, "beta": 110.04}, "sites": [["Hf", "2a", 0, 0, 0], ["Hf", "4e", 0.2532, 0.1732, 0.7591], ["Zr", "4e", 0.3111, 0.6733, 0.9419], ["Ge", "4e", 0.0148, 0.6336, 0.1351], ["Ge", "4e", 0.4193, 0.0332, 0.1593]]}}, "notes_on_the_results": {"notes": ["The relaxed crystal is itself among the listed phases, one built by analogy with a form of Pa₂Hf₃Ge₄.", "No lower state came from starting with parallel or opposed spins."]}, "run_times": {"relaxation_and_ground_state": ["The learned potential PET-MAD, first guess at the structure, which DFT may not use (18 atoms): 12 s on 4 vCPUs (AMD EPYC).", "r²SCAN single point (18 atoms, 36 k-points, spin-polarised): 54 s on 4 vCPUs (Intel Xeon).", "r²SCAN single point, 12 runs: from 10 s (18 atoms, 96 k-points, spin-polarised, light settings) to 47 s (36 atoms, 60 k-points, spin-polarised, light settings) on 16 vCPUs, summing to 5.1 min.", "r²SCAN relaxation (18 atoms, 126 k-points, 6 steps): 62 s on 16 vCPUs (Intel Xeon).", "r²SCAN single point with band energies (18 atoms, 150 k-points, bands at 220 k-points): 98 s on 16 vCPUs (AMD EPYC).", "r²SCAN single point with density of states (18 atoms, 48 k-points, 384-point k-mesh for the density of states): 24 s on 16 vCPUs (Intel Xeon).", "r²SCAN+SOC single point with density of states (18 atoms, 48 k-points, 384-point k-mesh for the density of states): 99 s on 16 vCPUs (Intel Xeon).", "Together these used 2.7 vCPU-hours."]}}